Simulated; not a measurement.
{"property": "migration barrier, by several methods", "host": "LaAlO3", "host_structure": "rhombohedral", "defect": "interstitial F", "charge": -1, "unpaired_electrons": 0, "definition": "The highest point of the lowest path that was found on which the guest can travel without end in at least one direction, counted from the defect's lowest form (a form is a relaxed local minimum), at a fixed charge and spin. As for diffusion in equilibrium, the path needn't pass through that form, though a guest that starts there has to get out of it first. The guest may take a host atom's site while that atom stays beside it (within 3.3 Å for the lowest form, unless the path has a lower one, and about 4.7 Å on the way, or 0.3 Å more in the larger cell). It leaves out the energy to form the defect, and any trapping at others. That path is r²SCAN's, for travel in all three dimensions, to within about 0.05 eV. A rough first look in r²SCAN tried the charges +1 and −1. This one was taken as the lowest of those over part of the gap. It needn't be the stable one at a given Fermi level.", "in_every_method": "The structures are r²SCAN's, in fixed supercells on the host's r²SCAN lattice, and the other methods' values are at those. A method shares the doubts of those that it builds on. There is no zero-point, thermal or spin–orbit term, and the two functionals have no added dispersion term. The values are for supercells with no spin polarisation, and a state with opposite moments on two parts of the defect can be lower. A charged cell has a uniform background, and no correction, which would nearly cancel in a barrier.", "check_against_measurements": "The only measured barriers of interstitials in oxides were of H, Li and He in TiO₂, SnO₂ and In₂O₃. The methods agreed far better with each other than with those. The search can miss a lower form or path, which no later method would mend, and a measured barrier can include trapping or be along a harder direction.", "methods": [{"method": "r²SCAN", "program": "dft", "how": "Plane-wave PAW DFT, on the host's r²SCAN lattice, with the supercell fixed and all atoms free. Forms were relaxed from many starts and joined by climbing-image elastic bands, in r²SCAN at 420 eV, in 80 sites with one mean-value k-point. The search then went on from its low forms and hops in 270 sites with the Γ point. In all it took 71 relaxations and 79 bands in r²SCAN. r²SCAN's barrier is from single points on the deciding structures, at 520 eV with one mean-value k-point. Those runs were made earlier, and aren't among the times below.", "known_error": "It missed 5 measured barriers in oxides by 0.42 eV on average (at worst 1.16 too low).", "barrier_eV": 0.78}, {"method": "HSE06", "program": "dft", "how": "r²SCAN's value, plus the change from r²SCAN to HSE06 in self-consistent single points, in 80 sites at 520 eV with one mean-value k-point.", "known_error": "It missed 5 measured barriers in oxides by 0.44 eV on average (at worst 1.17 too low).", "barrier_eV": 0.73}, {"method": "RPA+ on r²SCAN's orbitals", "program": "dft", "how": "r²SCAN's value, plus the change from r²SCAN to exact exchange with random-phase correlation and a local short-range correction, evaluated once on r²SCAN's orbitals. That is for the whole cell of 80 sites at 500 eV, without the cores' correlation, at the one k-point (½, ½, 0).", "known_error": "It missed 5 measured barriers in oxides by 0.47 eV on average (at worst 1.16 too low). Another k-point moved its change by up to 0.24 eV in a test with a small gap, and by 0.03 or less in four others.", "barrier_eV": 0.93, "each_run_with_its_scf": ["11.9 minutes on 32 vCPUs, with 19 GiB", "13.4 minutes on 32 vCPUs, with 19 GiB"]}, {"method": "RPA+ on HSE06's orbitals", "program": "dft", "how": "HSE06's value, plus the change from HSE06 to exact exchange with random-phase correlation and a local short-range correction, evaluated once on HSE06's orbitals. That is for the whole cell of 80 sites at 500 eV, without the cores' correlation, at the one k-point (½, ½, 0).", "known_error": "It missed 5 measured barriers in oxides by 0.47 eV on average (at worst 1.16 too low). Other k-points moved its change by up to 0.05 eV in five hops in Si and Ge.", "barrier_eV": 0.93, "each_run_with_its_scf": ["14.4 minutes on 32 vCPUs, with 28 GiB", "13.8 minutes on 32 vCPUs, with 28 GiB"]}, {"method": "CCSD(T) embedded in RPA+", "program": "dft", "how": "The value in RPA+ on HSE06's orbitals, plus the change when coupled cluster with singles, doubles and perturbative triples replaces it for 56 electrons on and around 1 F, 3 O, 3 Al and 3 La, in the same cell and at the same k-point. It keeps about 8 to 11 virtual natural orbitals for each occupied one, with an MP2 correction for more. The rest of the crystal stays in RPA+.", "known_error": "It missed 5 measured barriers in oxides by 0.46 eV on average (at worst 1.13 too low). A larger region or more virtual orbitals moved it by up to 0.03 eV in five simple closed-shell hops.", "barrier_eV": 0.94, "each_run_with_its_scf_and_rpa": ["37.6 minutes on 32 vCPUs, with 33 GiB", "40.2 minutes on 32 vCPUs, with 33 GiB"]}], "warnings_in_those_runs": {"correlation_precision": "With these settings, the correlated method runs partly below double precision."}, "structures": {"about": "r²SCAN's places in the smaller cell, in Å, of the atoms near the change, at the minimum and then at the saddle, where like atoms are paired by nearness. The saddle needn't lie beside the minimum, so the arrows needn't show a single hop, and an atom's periodic image may be nearer to the guest than the place that is shown. A star marks CCSD(T)'s region.", "unit_cell_ang": [[5.368, 0.0, 0.0], [-2.684, 4.649, 0.0], [0.0, 0.0, 13.11]], "supercell_ang": [[5.368, 3.099, 8.74], [-5.368, 3.099, 8.74], [0.0, -6.198, 8.74]], "atoms": ["F* 0.00 0.00 0.00 → -0.76 0.60 0.67", "O* -1.41 -0.52 1.52 → -0.41 -1.24 1.52", "O* 0.37 -2.59 0.98 → 0.32 -3.25 0.75", "Al* -1.03 -1.78 0.00 → -0.99 -2.01 0.01", "Al* -1.08 1.23 2.20 → -1.06 1.43 2.25", "Al* 1.63 -3.38 2.18 → 1.61 -3.44 2.14", "La* -1.06 -1.88 3.30 → -1.11 -1.88 3.39", "O* 0.26 -1.49 -1.51 → 0.35 -1.26 -1.13", "La* -1.17 1.43 -1.24 → -1.12 1.35 -1.35", "La* 1.82 -0.31 1.24 → 1.59 -0.30 1.10", "O 0.37 2.05 1.24 → 0.29 2.49 1.35", "La -1.08 -4.91 1.06 → -1.09 -5.02 1.06", "O -2.31 2.00 0.94 → -2.54 1.96 1.18", "La 1.61 -3.37 -1.11 → 1.66 -3.43 -1.13", "La -3.72 -0.28 1.11 → -3.71 -0.28 1.08", "O -2.52 0.69 3.29 → -2.32 0.35 3.20", "O 1.71 -4.96 1.14 → 1.92 -5.03 1.16", "O 1.58 1.35 -1.25 → 1.41 1.25 -1.02", "O -2.36 -2.77 1.08 → -2.51 -2.52 1.05", "O -1.23 -3.42 -1.10 → -1.31 -3.40 -1.19", "O 1.58 -1.79 3.24 → 1.50 -1.88 3.28", "O 0.21 -4.11 3.19 → 0.33 -4.30 3.24", "O 3.06 -2.65 1.17 → 2.89 -2.49 1.10", "O 0.22 0.54 3.42 → 0.34 0.68 3.31", "O -2.41 -0.95 -0.97 → -2.30 -0.92 -1.03", "Al 1.61 -0.32 -2.20 → 1.61 -0.28 -2.16", "O 0.20 -5.67 -0.98 → 0.33 -5.61 -1.08", "O -3.80 -1.77 3.20 → -3.87 -1.86 3.30", "Al 1.60 2.77 0.00 → 1.59 2.83 0.02", "O 2.90 -0.98 -0.95 → 3.04 -0.94 -1.10"]}, "run_times": ["r²SCAN single point, in the DFT code, 2 runs (81 atoms): 12 to 13 s each on 16 vCPUs (AMD EPYC).", "HSE06 single point, in the DFT code, 2 runs (81 atoms): 37 to 44 s each on 16 vCPUs (AMD EPYC).", "RPA+ single point on r²SCAN's orbitals, in the DFT code, 2 runs (81 atoms): 717 to 804 s each on 32 vCPUs (AMD EPYC).", "RPA+ single point on HSE06's orbitals, in the DFT code, 2 runs (81 atoms): 826 to 868 s each on 32 vCPUs (AMD EPYC).", "CCSD(T) within RPA+ single point on HSE06's orbitals, in the DFT code, 2 runs (81 atoms): 2,259 to 2,415 s each on 32 vCPUs (AMD EPYC)."]}